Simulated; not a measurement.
{"conductor": "Zr (hcp)", "boundary": "(30-31)[1-210] symmetric tilt boundary", "disorientation_deg": 21, "series": ["The resistance of grain boundaries in Zr (hcp): symmetric tilt about [1-210]", "The resistance of grain boundaries in Zr (hcp): twins by 180° about the boundary's normal", "The resistance of the (30-31)[1-210] symmetric tilt boundary in hcp conductors"], "method": "Landauer transmission at zero bias between two semi-infinite perfect crystals, from plane-wave PAW DFT in our DFT code, in r²SCAN, PBEsol and LAK (the meta-GGA of Lebeda, Aschebrock and Kümmel), all on one structure. The junction's potential comes from a slab of 119 atoms, with about 15 Å or more of each crystal, k-points that span 38 Å or more, a Gaussian smearing of 0.1 eV and no search for lower electronic states. Each crystal's potential comes from a bulk run of its own. The plane waves fade out smoothly around 300 eV in r²SCAN, 300 eV in PBEsol and 570 eV in LAK. The conductance per area, G, is averaged over the electrons' energies at 300 K, with the atoms at rest, and is summed over 773 inequivalent k-points in r²SCAN, which the program refined. With G₁ and G₂ the perfect crystals' ballistic conductances, the specific resistance is 1/G − (1/G₁ + 1/G₂)/2, a formula that takes the arriving electrons' directions to be randomised. 1 fΩ m² is 10⁻¹⁵ Ω m². In r²SCAN, PBEsol and LAK we left out the program's second self-consistent run, at 300 K and on refined k-points.", "structure_found_by": "The clean boundary is flat, ordered and at 0 K. 16,079 trials on interatomic potentials, ranked by the learned potential PET-MAD, proposed its forms. r²SCAN relaxed the best in a periodic bicrystal, whose boundaries are about 13 Å apart, and this is the lowest that ended soundly, or the simplest that ties with it. It was then set between two perfect crystals at r²SCAN's lattice, which were held at the offset of that bicrystal's grains, and r²SCAN relaxed the 24 Å between them again, in a slab with about 7 Å or more of each.", "tests": "On 15 ordered grain boundaries in 11 conductors, 25 Å of each crystal in the slab changed the resistance by at most 0.5%. Relaxing a region about 10 Å thicker around each of those boundaries changed its resistance by at most 2%. As a second code, SIESTA with TBtrans repeated 200 of our smaller ordered boundaries in PBEsol, on the same structures and by the same formula. Of those, 95 had a guest, and 183 were drawn at random. It gave no result on 2 more. Our DFT code's whole resistance differed from SIESTA's by a median 1.3%, and by at most 20%.", "lab_check": "This method missed its lab check. As a share of what measured polycrystals show for each boundary crossed, which is itself uncertain by up to twofold, the median resistance of clean coincidence boundaries was about 90% in Al, 20% in Cu and 20% in Ni. Against less certain measurements it was about 50% in Au and 80% in Mo. Aluminium's coherent twin resisted 9 times as much as in its one measurement, in each of two programs. Earlier studies by this method missed too, as real boundaries in bulk metals resisted more than the calculated ones.", "doubts": ["Some of these results are doubtful; see the notes after them."], "results": {"r²SCAN": {"specific_resistance_fOhm_m2": 2.14, "conductance_per_fOhm_m2": 0.2369, "perfect_crystal's_ballistic_conductance_per_fOhm_m2": 0.481, "percent_of_channels_reflected": 50.8, "program's_estimate_of_the_k_sum's_error_in_the_conductance_percent": 0.6}, "PBEsol": {"specific_resistance_fOhm_m2": 2.02, "conductance_per_fOhm_m2": 0.252, "perfect_crystal's_ballistic_conductance_per_fOhm_m2": 0.515, "percent_of_channels_reflected": 51.0, "program's_estimate_of_the_k_sum's_error_in_the_conductance_percent": 0.8}, "LAK": {"specific_resistance_fOhm_m2": 2.17, "conductance_per_fOhm_m2": 0.2325, "perfect_crystal's_ballistic_conductance_per_fOhm_m2": 0.469, "percent_of_channels_reflected": 50.4, "program's_estimate_of_the_k_sum's_error_in_the_conductance_percent": 0.7}}, "range_across_methods_as_percent_of_their_mean": 6.8, "resistivity_that_one_such_boundary_across_a_line_every_10_nm_would_add_uOhm_cm": {"r²SCAN": 21.4, "PBEsol": 20.2, "LAK": 21.7}, "copper_calculated_likewise": {"boundary": "Σ5 (210)[001] symmetric tilt boundary", "specific_resistance_fOhm_m2": {"r²SCAN": 0.142, "PBEsol": 0.14, "LAK": 0.146}, "this_boundary's_over_that": {"r²SCAN": 15, "PBEsol": 14, "LAK": 15}}, "the_boundary": {"about": "In r²SCAN, for the clean boundary in the periodic bicrystal. A bond joins atoms within 3.9 Å. An atom is disturbed if its neighbours lie, as a root mean square, over a tenth of the shortest bond from their places in either grain. The grains are distorted even in their middles, so the bicrystal's two boundaries interact. ", "lattice_constants_A": [3.245, 3.245, 5.154], "energy_J_m2": 0.547, "excess_volume_A3_per_A2": 0.06, "repeat's_area_A2": 51.0, "the_boundary's_plane_is": "no mirror or glide plane", "disturbed_atoms_per_nm2": 17.6, "net_bonds_missing_per_nm2": 3.9, "shortest_distances_A": {"bicrystal": {"Zr–Zr": 2.72}, "bulk": {"Zr–Zr": 3.19}}}, "its_electrons": {"method": "r²SCAN", "percent_reflected_at_0.15_eV_below_the_Fermi_level_at_it_and_0.15_eV_above": [50, 51, 50]}, "structure": {"repeat_in_the_plane_A": [[3.2451, 0.0, 0.0], [-1.6225, 15.7153, 0.0]], "lower_crystal": {"fills_the_heights_below_A": 0.261, "vectors_A": [[-3.2451, 0.0, 0.0], [-1.6225, -15.7153, 0.0], [0.0, -5.0709, 0.9217]], "atoms_A": [["Zr", -0.622, 14.364, 6.021], ["Zr", 1.0, 17.067, 6.482]]}, "atoms_between_A": [["Zr", -0.625, 13.355, 0.461], ["Zr", 2.621, 0.358, 0.943], ["Zr", -0.618, 8.27, 1.418], ["Zr", 0.998, 10.966, 1.835], ["Zr", 2.631, 3.224, 2.354], ["Zr", 1.013, 5.906, 2.83], ["Zr", 0.993, 13.863, 3.192], ["Zr", 0.997, 0.88, 3.734], ["Zr", 1.008, 8.763, 4.187], ["Zr", -0.627, 11.468, 4.558], ["Zr", 1.026, 3.732, 5.168], ["Zr", -0.579, 6.402, 5.624], ["Zr", -0.638, 14.368, 5.907], ["Zr", 2.618, 1.408, 6.541], ["Zr", -0.62, 9.251, 6.941], ["Zr", 0.979, 11.953, 7.252], ["Zr", 2.664, 4.229, 8.02], ["Zr", 1.085, 6.894, 8.412], ["Zr", 0.977, 14.878, 8.586], ["Zr", 0.975, 1.914, 9.39], ["Zr", 0.986, 9.774, 9.684], ["Zr", -0.669, 12.432, 9.908], ["Zr", 1.097, 4.677, 10.943], ["Zr", -0.388, 7.415, 11.058], ["Zr", -0.671, 15.351, 11.158], ["Zr", 0.811, 12.92, 12.503], ["Zr", -0.811, 10.207, 12.503], ["Zr", 2.434, 2.276, 12.503], ["Zr", -0.951, 15.351, 13.849], ["Zr", 2.011, 7.415, 13.949], ["Zr", 0.526, 4.677, 14.063], ["Zr", -0.953, 12.432, 15.099], ["Zr", 0.636, 9.774, 15.323], ["Zr", 0.647, 1.914, 15.617], ["Zr", 0.645, 14.878, 16.421], ["Zr", 0.538, 6.894, 16.595], ["Zr", 2.204, 4.229, 16.987], ["Zr", 0.644, 11.953, 17.755], ["Zr", 2.243, 9.251, 18.066], ["Zr", 2.249, 1.408, 18.466], ["Zr", -0.985, 14.368, 19.1], ["Zr", 2.202, 6.402, 19.382], ["Zr", 0.596, 3.732, 19.839], ["Zr", -0.995, 11.468, 20.449], ["Zr", 0.614, 8.763, 20.82], ["Zr", 0.625, 0.88, 21.273], ["Zr", 0.629, 13.863, 21.814], ["Zr", 0.609, 5.906, 22.177], ["Zr", 2.237, 3.224, 22.653], ["Zr", 0.625, 10.966, 23.171], ["Zr", 2.241, 8.27, 23.588], ["Zr", 2.247, 0.358, 24.064], ["Zr", -0.998, 13.355, 24.546]], "upper_crystal": {"fills_the_heights_above_A": 24.746, "vectors_A": [[3.2451, 0.0, 0.0], [1.6225, 15.7153, 0.0], [0.0, 5.0709, 0.9217]], "atoms_A": [["Zr", 2.245, 1.351, 18.525], ["Zr", 0.622, -1.351, 18.985]]}}, "notes_on_the_results": {"doubts": ["Few or none of the search's random starts led straight to this form, so a lower one may well exist.", "The bicrystal in which it was searched was distorted even in its grains' middles, so thicker grains may have another form."]}, "run_times": ["r²SCAN relaxation between two leads, in our DFT code (83 atoms): 15 s on one H100.", "r²SCAN transmission in our DFT code (119 atoms): 175 s on one H100.", "PBEsol transmission in our DFT code (119 atoms): 318 s on one H100.", "LAK transmission in our DFT code (119 atoms): 302 s on one H100."]}